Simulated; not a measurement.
{"formula": "LaCoB3O7", "space_group": "Cmme", "property": "surface energy and band edges", "of": {"face": "(2 0 1)", "terminations": ["2 O, with O at 0.27 Å beneath it as cut", "Co2B2O4, with 2 O at 0.72 Å beneath it as cut"]}, "method": {"name": "r²SCAN+U (U = 2.3 eV on Co) on a slab", "program": "dft"}, "notes": ["The slab's two sides differ, so its energy and stress are their means, and any pair of numbers is in the order of the terminations.", "With a U, the d or f electrons at a face may have several states, and no other was sought.", "The slab is bare and stoichiometric. A learned potential (PET-OMat) chose its cut.", "The remaining notes are on the crystal's structure and ground state.", "In our tests on oxides, the gap in r²SCAN with a U missed measured ones by 0.5 eV on average, and was about as often too wide as too narrow.", "r²SCAN+U can choose the wrong magnetic order, or give one to a crystal that really has none."], "caution": "Some of these results are doubtful; see the notes after them.", "values": {"mean_surface_energy_J_per_m2": null, "ionisation_energy_eV": null, "electron_affinity_eV": null}, "structure": {"cell": {"a": 8.038, "b": 11.854, "c": 4.652}, "sites": [["La", "4e", 0.25, 0.25, 0], ["Co", "4c", 0, 0, 0], ["B", "4b", 0.25, 0, 0.5], ["B", "8m", 0, 0.1352, 0.4601], ["O", "4g", 0, 0.25, 0.3262], ["O", "8m", 0, 0.14, 0.7624], ["O", "16o", 0.1476, 0.0764, 0.321]], "relaxed_in": "r²SCAN+U (U = 2.3 eV on Co)", "starting_structure": "a guess, made by putting other elements into another crystal's structure, and relaxing or resizing it with learned potentials", "slab": {"atoms": 144, "thickness_A": 18.2, "surface_cell": {"a": 8.54, "b": 8.54, "gamma": 87.9}}}, "ground_state": {"method": "r²SCAN+U", "program": "dft", "energy_above_hull_meV_per_atom": 0, "magnetic_order": "antiferromagnetic"}, "notes_on_the_results": {"notes": ["As cut, the slab has an electric field inside, from a polar cut or from charge that passes between its sides, and it wasn't relaxed. Another termination of this face needn't have one. Such a field tilts a slab's levels, and makes its energy depend on its thickness. So its figures are unreliable, and none is given as a value.", "The cut breaks 11.0 La–O (2.52 to 2.67 Å), 5.5 B–O (1.48 to 1.52 Å) and 5.5 Co–O (1.99 to 2.11 Å) bonds per nm², for the two new faces together."], "on_the_method": {"known_error": "None applies, since it gives no value."}}, "run_times": {"this_property": ["The learned potential PET-OMat, first guess at the structure, which DFT may not use (48 atoms): 13 s on 4 vCPUs (AMD EPYC).", "The learned potential PET-OMat, screening and relaxations of candidate slabs, 5 runs: from 2.5 min (at most 96 atoms, 1 face) to 11 min (at most 200 atoms, 7 faces) on 16 vCPUs (AMD EPYC), summing to 31 min.", "r²SCAN+U relaxation in a fixed cell, 5 runs (spin-polarised): from 46 s (48 atoms, 36 k-points, 5 steps) to 24 min (192 atoms, 4 k-points, cell with vacuum, 8 steps) on 16 vCPUs, summing to 34 min.", "r²SCAN+U relaxation in a fixed cell (288 atoms, 4 k-points, spin-polarised, cell with vacuum, 6 steps): 30 min on 32 vCPUs (Intel Xeon).", "r²SCAN+U single point, 16 runs (spin-polarised): from 11 s (48 atoms, 36 k-points) to 8.9 min (144 atoms, 9 k-points, cell with vacuum) on 16 vCPUs, summing to 52 min.", "r²SCAN+U single point, 2 runs (144 atoms, 49 k-points, spin-polarised, cell with vacuum): 15 to 46 min each on 32 vCPUs.", "r²SCAN+U single point with band energies, 4 runs (spin-polarised): from 6 s (48 atoms, 16 k-points, bands at 1 k-point) to 14 min (288 atoms, 4 k-points, bands at 14 k-points, cell with vacuum) on 16 vCPUs, summing to 23 min.", "HSE06 single point with band energies (48 atoms, 16 k-points, bands at 1 k-point, spin-polarised): 27 s on 16 vCPUs (AMD EPYC).", "HSE06 single point, 2 runs (spin-polarised, cell with vacuum): 1.8 h (192 atoms, 1 k-point) and 2.9 h (96 atoms, 4 k-points) on 32 vCPUs (Intel Xeon).", "Together these used 236 vCPU-hours.", "These runs were for 5 cuts of its faces together."]}}